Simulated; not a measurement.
{"formula": "C14H24FeKN8", "space_group": "I4/m", "property": "electronic permittivity and Born charges", "method": {"name": "HSE06 perturbation theory, with the ions held, on the structure from r²SCAN+rVV10, in its magnetic order and averaged over that order's domains", "program": "dft", "known_error": "In our tests of HSE06 on 15 magnetic insulators, beside four in which it gave no value or didn't finish, the electronic permittivity was typically 6% from the measured one, and no crystal's mean error was much over 10%, except in two compounds of Eu, whose values were 20 and 51% too high, but no tested crystal was molecular or hydrogen-bonded."}, "notes": ["The indices and the reflectance, at normal incidence, hold well below the gap and above the vibrations, and the polarisability is by Clausius and Mossotti's relation. A single permittivity is a mean over directions, and the single index and the reflectance follow from the mean electronic permittivity. The principal indices are listed lowest first, and the birefringence is their spread.", "Tensors have x along a and y in the plane of a and b, and a Born tensor is that of the atom at its site's listed position, with a row for each direction of the field. An element's sites are numbered in the structure's order.", "The structure's stability wasn't tested in HSE06.", "The remaining notes are on the crystal's structure and ground state.", "Without a U, the gap in r²SCAN+rVV10 of a compound with moments on an open d shell can be several times too narrow.", "r²SCAN+rVV10 can choose the wrong magnetic order, or give one to a crystal that really has none."], "caution": "Some of these results are doubtful; see the notes after them.", "structure": {"cell": {"a": 8.65, "c": 11.975}, "sites": [["K", "2a", 0, 0, 0], ["Fe", "2b", 0, 0, 0.5], ["C", "4e", 0, 0, 0.3386], ["C", "8h", 0.3206, 0.3683, 0], ["C", "16i", 0.0818, 0.614, 0.1779], ["N", "4d", 0, 0.5, 0.25], ["N", "4e", 0, 0, 0.2413], ["N", "8h", 0.214, 0.2855, 0], ["H", "16i", -0.0028, 0.6682, 0.1232], ["H", "16i", 0.0523, 0.3324, 0.3707], ["H", "16i", 0.1358, 0.7, 0.2314]], "relaxed_in": "r²SCAN+rVV10", "starting_structure": "a measured one from the Crystallography Open Database"}, "values": {"electronic_permittivity": 2.49, "refractive_index": 1.58, "principal_refractive_indices": [1.576, 1.576, 1.581], "birefringence": 0.004, "reflectance_below_the_gap": 0.05, "electronic_polarisability_Å3_per_formula_unit": 35.5, "electronic_permittivity_tensor": [[2.48, 0, 0], [0, 2.48, 0], [0, 0, 2.5]], "born_charges_e": [{"site": "K", "mean": 1.42, "tensor": [[1.39, 0.03, 0], [-0.03, 1.39, 0], [0, 0, 1.49]]}, {"site": "Fe", "mean": 0.14, "tensor": [[-0.09, 0.02, 0], [-0.02, -0.09, 0], [0, 0, 0.58]]}, {"site": "C1", "mean": 0.07, "tensor": [[0.07, 0, 0], [0, 0.07, 0], [0, 0, 0.09]]}, {"site": "C2", "mean": 0.24, "tensor": [[0.39, 0.17, 0], [0.14, 0.28, 0], [0, 0, 0.05]]}, {"site": "C3", "mean": 0.21, "tensor": [[0.17, 0.16, -0.16], [0.18, 0.24, -0.13], [-0.13, -0.16, 0.22]]}, {"site": "N1", "mean": -0.49, "tensor": [[-0.49, 0.01, 0], [-0.01, -0.49, 0], [0, 0, -0.5]]}, {"site": "N2", "mean": -0.78, "tensor": [[-0.6, -0.02, 0], [0.02, -0.6, 0], [0, 0, -1.15]]}, {"site": "N3", "mean": -0.93, "tensor": [[-1.18, -0.3, 0], [-0.25, -0.89, 0], [0, 0, -0.72]]}, {"site": "H1", "mean": 0.11, "tensor": [[0.13, -0.03, 0.08], [0.01, 0.06, 0.06], [0.04, 0.05, 0.13]]}, {"site": "H2", "mean": 0.09, "tensor": [[0.03, 0, -0.01], [-0.05, 0.11, -0.02], [0.03, -0.01, 0.11]]}, {"site": "H3", "mean": 0.05, "tensor": [[0.08, -0.06, -0.06], [-0.07, 0.08, -0.04], [-0.04, 0.03, 0]]}]}, "ground_state": {"method": "r²SCAN+rVV10", "program": "dft", "energy_above_hull_meV_per_atom": 189, "magnetic_order": "ferromagnetic", "kind_of_order_is_decided_in_this_method": false}, "notes_on_the_results": {"notes": ["Where the gap without exact exchange is narrow or closed, as it is here, HSE06's electronic permittivity can be far off.", "The remaining notes are on the crystal's structure and ground state.", "Its volume ends 6% smaller than in the measured structure from which it began.", "The magnetic order is undecided, since the lowest states are too close to rank with confidence. The spins lie 8.6 Å or more apart and hardly couple, so they would be paramagnetic at all but the lowest temperatures.", "A distortion to a lower symmetry shifts atoms by up to 0.05 Å, which is averaged out in the structure that is given."]}, "run_times": {"this_property": ["HSE06 single point (48 atoms, 16 k-points, spin-polarised): 64 s on 16 vCPUs (Intel Xeon).", "HSE06 DFPT permittivity and Born charges with their ground state (48 atoms, 16 k-points, further k-points of its own for the field's response, spin-polarised): 9.0 min on 32 vCPUs (Intel Xeon).", "Together these used 5.1 vCPU-hours."]}}